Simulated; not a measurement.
{"formula": "SrAu2BiSb", "space_group": "P2_1/m", "property": "Mössbauer parameters", "of": {"nucleus": "121Sb"}, "method": {"name": "r²SCAN+rVV10", "program": "dft", "known_error": "In our tests its isomer shifts missed 16 measured ones by 0.5 mm/s on average, and its quadrupole couplings missed 83 measured ones of various elements, three of them Sb's, by 10% in the median."}, "notes": ["The parameters are for atoms at rest. Velocities are for the γ ray of 37.13 keV. The coupling is eQVzz, for the ground level's tabulated quadrupole moment Q of −543 mb (Stone, IAEA, INDC(NDS)-0833, 2021).", "The isomer shift is against InSb, from the density at the nucleus by a straight line that is fitted to the measured shifts of 16 sites. In our tests that line put InSb itself at +0.47 mm/s, and not at zero. How well it ranks similar crystals hasn't been tested.", "Spin–orbit coupling is left out, which can move the gradients at and beside Au, Bi and Sb. In our tests it moved some heavy elements' by next to nothing, and Bi's in Bi₂Se₃ by over half."], "caution": "Some of these results are doubtful; see the notes after them.", "values": {"sites": {"Sb": {"isomer_shift_mm_per_s": 0.64, "quadrupole_coupling_mm_per_s": 2.82, "Vzz_1e21_V_per_m2": -6.43, "asymmetry": 0.59, "Vzz_axis": "at 69° to its shortest bond (to Au)"}}}, "structure": {"cell": {"a": 4.848, "b": 4.654, "c": 11.672, "beta": 90.45}, "sites": [["Sr", "2e", 0.2203, 0.25, 0.2329], ["Au", "2e", 0.2233, 0.25, 0.6555], ["Au", "2e", 0.826, 0.25, 0.0099], ["Bi", "2e", 0.7427, 0.25, 0.5009], ["Sb", "2e", 0.326, 0.25, 0.8778]], "relaxed_in": "r²SCAN+rVV10", "starting_structure": "a calculated one, made by putting other elements into a structure from the Materials Project or the Crystallography Open Database and relaxing it with the learned potential PET-OMat"}, "ground_state": {"method": "r²SCAN+rVV10", "program": "dft", "energy_above_hull_meV_per_atom": 43, "magnetic_order": "none"}, "notes_on_the_results": {"notes": ["At Sb, a coarser mesh of k-points changes the quadrupole coupling by 0.22 mm/s.", "By Löwdin's projections, Sb's valence shell holds 1.62 s and 3.78 p electrons, of which the p orbital along the axis of Vzz holds 1.32 electrons, and the two across it 1.23 each on average. These counts move charge from anions to cations, so they compare only between sites with like neighbours, and to about 0.03 electron. In our tests an imbalance of under 0.2 electron followed the gradient poorly. In a few test crystals an s electron was worth about −19 mm/s of shift, and a p electron +1."]}, "run_times": {"this_property": ["r²SCAN+rVV10 single point with electric field gradients, 2 runs (10 atoms): 35 s (720 k-points) and 43 s (1,440 k-points) on 16 vCPUs (AMD EPYC).", "r²SCAN+rVV10 single point (10 atoms, 336 k-points): 23 s on 16 vCPUs (AMD EPYC).", "Together these used 27 vCPU-minutes."]}}